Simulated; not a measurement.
{"formula": "Gd2Ge2O7", "space_group": "P1", "property": "Bader charges", "method": {"name": "r²SCAN, with Bader's analysis of the density", "program": "our DFT code", "known_error": "In our tests on over 100 crystals, our DFT code's and VASP's mean charges of an element differed by 0.01 e in the median, and by about 0.3 e at most, in perchlorates, where our DFT code's match a calculation with all the electrons."}, "notes": ["Sites are numbered by element in the order of the structure's list, and are given only where an element's atoms differ by 0.05 e or more.", "A Bader charge is not an oxidation state: in a salt it's usually smaller, and in an alloy it also counts how the atoms share the space.", "Our own script averages the atoms' charges, and gives any maximum of the density on a bond between two like atoms of a non-metal or metalloid to those atoms.", "The remaining notes are on the crystal's structure and ground state.", "A real form can lie above another if it is made at high pressure or temperature. DFT can also misrank two forms, as r²SCAN puts rutile above anatase, and hcp Co above bcc.", "The gap in r²SCAN is typically 20 to 30% too narrow, by our tests.", "r²SCAN can choose the wrong magnetic order, or give one to a crystal that really has none."], "caution": "The crystal's structure or ground state is in some doubt; see the notes after the results.", "values": {"mean_charges_e": {"Gd": 2.24, "Ge": 2.44, "O": -1.34}, "charges_of_unlike_sites_e": {"O1": -1.34, "O2": -1.36, "O3": -1.35, "O4": -1.33, "O5": -1.35, "O6": -1.35, "O7": -1.33, "O8": -1.33, "O9": -1.36, "O10": -1.36, "O11": -1.33, "O12": -1.35, "O13": -1.37, "O14": -1.33, "O15": -1.31, "O16": -1.32, "O17": -1.32, "O18": -1.36, "O19": -1.34, "O20": -1.32, "O21": -1.33, "O22": -1.36, "O23": -1.32, "O24": -1.31, "O25": -1.33, "O26": -1.34, "O27": -1.33, "O28": -1.38, "O29": -1.32, "O30": -1.35, "O31": -1.33, "O32": -1.34, "O33": -1.36, "O34": -1.36, "O35": -1.35, "O36": -1.35, "O37": -1.35, "O38": -1.32, "O39": -1.32, "O40": -1.35, "O41": -1.33, "O42": -1.33}, "mean_basin_volumes_Å3": {"Gd": 14.3, "Ge": 7.8, "O": 14.1}}, "structure": {"cell": {"a": 6.802, "b": 6.856, "c": 18.478, "alpha": 88.43, "beta": 86.07, "gamma": 88.3}, "sites": [["Gd", "1a", 0, 0, 0], ["Gd", "1a", 0.0279, 0.3352, 0.3215], ["Gd", "1a", 0.1234, 0.2576, 0.82], ["Gd", "1a", 0.3012, 0.7467, 0.5108], ["Gd", "1a", 0.4003, 0.3526, 0.6492], ["Gd", "1a", 0.4252, 0.4374, 0.1737], ["Gd", "1a", 0.5026, 0.0146, 0.3043], ["Gd", "1a", 0.7007, 0.5254, 0.0014], ["Gd", "1a", 0.8077, 0.4798, 0.498], ["Gd", "1a", 0.8227, 0.7858, 0.8211], ["Gd", "1a", 0.9035, 0.0914, 0.6496], ["Gd", "1a", 0.9176, 0.6962, 0.1696], ["Ge", "1a", 0.0222, 0.8426, 0.3565], ["Ge", "1a", 0.2058, 0.4997, 0.9945], ["Ge", "1a", 0.2726, 0.7465, 0.8515], ["Ge", "1a", 0.2874, 0.2404, 0.4919], ["Ge", "1a", 0.3976, 0.8857, 0.699], ["Ge", "1a", 0.4238, 0.899, 0.121], ["Ge", "1a", 0.5408, 0.5456, 0.3321], ["Ge", "1a", 0.5506, 0.0376, 0.9693], ["Ge", "1a", 0.6179, 0.2854, 0.8274], ["Ge", "1a", 0.7014, 0.984, 0.4698], ["Ge", "1a", 0.8944, 0.2271, 0.1683], ["Ge", "1a", 0.93, 0.555, 0.6562], ["O", "1a", 0.0062, 0.6707, 0.2906], ["O", "1a", 0.0142, 0.6579, 0.0283], ["O", "1a", 0.0472, 0.5868, 0.5706], ["O", "1a", 0.0267, 0.7622, 0.446], ["O", "1a", 0.0654, 0.3698, 0.6999], ["O", "1a", 0.0866, 0.313, 0.9545], ["O", "1a", 0.1021, 0.595, 0.8197], ["O", "1a", 0.1061, 0.338, 0.4399], ["O", "1a", 0.0875, 0.3796, 0.1907], ["O", "1a", 0.1087, 0.9389, 0.88], ["O", "1a", 0.1699, 0.0299, 0.322], ["O", "1a", 0.1815, 0.017, 0.7271], ["O", "1a", 0.21, 0.1032, 0.5705], ["O", "1a", 0.2567, 0.7288, 0.1549], ["O", "1a", 0.3475, 0.9836, 0.0307], ["O", "1a", 0.3652, 0.6336, 0.9298], ["O", "1a", 0.3614, 0.6921, 0.6446], ["O", "1a", 0.3923, 0.3588, 0.3009], ["O", "1a", 0.4111, 0.7256, 0.381], ["O", "1a", 0.3907, 0.4289, 0.05], ["O", "1a", 0.4333, 0.3574, 0.7719], ["O", "1a", 0.4356, 0.4258, 0.5216], ["O", "1a", 0.4571, 0.1515, 0.8916], ["O", "1a", 0.4753, 0.8028, 0.7902], ["O", "1a", 0.454, 0.0886, 0.1786], ["O", "1a", 0.4528, 0.0725, 0.4443], ["O", "1a", 0.5666, 0.0553, 0.6652], ["O", "1a", 0.6101, 0.6726, 0.2482], ["O", "1a", 0.6373, 0.7679, 0.5137], ["O", "1a", 0.6419, 0.7704, 0.0934], ["O", "1a", 0.7201, 0.1893, 1.0016], ["O", "1a", 0.7315, 0.4396, 0.3803], ["O", "1a", 0.7143, 0.8452, 0.9411], ["O", "1a", 0.7347, 0.4093, 0.6327], ["O", "1a", 0.7359, 0.4723, 0.8676], ["O", "1a", 0.7564, 0.4102, 0.1238], ["O", "1a", 0.7874, 0.1762, 0.2544], ["O", "1a", 0.7849, 0.9775, 0.3761], ["O", "1a", 0.8032, 0.1419, 0.526], ["O", "1a", 0.8082, 0.1264, 0.7936], ["O", "1a", 0.8567, 0.769, 0.6984], ["O", "1a", 0.971, 0.0194, 0.1221]], "relaxed_in": "r²SCAN", "starting_structure": "a measured one from the Crystallography Open Database"}, "ground_state": {"method": "r²SCAN", "program": "our DFT code", "energy_above_hull_meV_per_atom": 8, "magnetic_order": "ferrimagnetic", "kind_of_order_is_decided_in_this_method": false}, "notes_on_the_results": {"notes": ["The remaining notes are on the crystal's structure and ground state.", "The crystal lies 8 meV per atom above another structure of this formula, one from OQMD in space group P4_12_12.", "The magnetic order is undecided, since the lowest states are too close to rank with confidence. Its opposed Gd moments are equal, as in an antiferromagnet, and it counts as ferrimagnetic only because no symmetry relates their sites."]}, "run_times": {"this_property": ["Our DFT code, r²SCAN single point with Bader charges (66 atoms, 64 k-points, spin-polarised): 21 min on 16 vCPUs (AMD EPYC)."]}}